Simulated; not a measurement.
{"film": "amorphous In–Zn oxide (In:Zn = 5:1)", "defect": "one H in an oxygen vacancy", "method": "Plane-wave PAW DFT in VASP 6.6.1, with the potentials In_d, Ga_d_GW, Zn, O and H, at 450 eV, in a periodic amorphous cell of about 72 metal atoms, made self-consistent at the one k-point (¼, ¼, ¼). Each run begins with a rough one in PBEsol, which in a charged cell gives a BRMIX warning, as it starts from neutral atoms. Every run is a single point at a structure that r²SCAN relaxed in our DFT code, in a cell that a learned potential had quenched. A defect's structure is a minimum from a search about one site. It needn't be the lowest there, nor its charge the stable one. The cell has one defect for about 100 O, and a uniform background cancels any charge. Its O are matched to the perfect film's by the least movement, which also names any vacant site, and a distance from the defect is from the nearest of that site and its H. r²SCAN and LAK are meta-GGAs, and HSE06 is a screened hybrid. A shift is a core electron's binding energy, as XPS sees it, less its element's mean in the perfect cell. An initial-state shift has no hole, and is that of the depth of r²SCAN's 1s level, for the metals too. A shift with the hole comes from the cost in total energy of taking an electron from one atom's O 1s, In 3d, Ga 2p or Zn 2p shell and out of the cell, while the valence electrons relax, without spin, and the atoms and the other core electrons are held. That cost less the 1s level's depth is set against its mean over eight O, or two atoms of that metal, drawn at random from the perfect cell, and the difference is added to the initial-state shift. A defect's cell is aligned with the perfect one on the levels of the half of the atoms that lie furthest from the defect. The atoms described are any hydroxyl's O, the nearest metal to any H on metal and, where electrons are trapped, the nearby metal or pair of metals whose spheres gain most s electrons in r²SCAN. Beside an H, those must also match the metals that hold the electrons in our DFT code. If that leaves no O or no metal, the most changed one is added, which is that within 4 Å whose 1s level the defect moves most, up or down. In, Ga and Zn count as bonded to O within 2.65, 2.35 and 2.5 Å, and to H within 2.45, 2.2 and 2.25, and H to O within 1.3.", "film's_making": "The film is modelled by 7 cubic, periodic and stoichiometric cells of 174 atoms, with no surface and no hydrogen of their own. A learned potential cooled each from a melt, at 30 K/ps from 1,900 to 700 K, at no pressure. Most compositions were cooled more slowly, but those like this one then tend to crystallise. 1 more of this film's cells was dropped for beginning to crystallise. r²SCAN relaxed the cells to zero pressure, though a cube keeps a shear stress of about 1 GPa, and aged them: it put a vacancy (neutral, and +2) or a proton at each O, or a hydride beside each metal atom, relaxed, undid that and relaxed again, and kept any form that was over 0.04 eV lower with no O–O or metal–metal bond. A wider search can still find lower ones. A sputtered or ALD film isn't made so, and its structure may differ.", "known_errors": "An initial-state shift can have the wrong sign beside a defect: in our first 450 or so defects, r²SCAN's hole added 0.4 to 1.0 eV at a hydroxyl, and took 0.3 to 1.0 eV from a metal with trapped electrons, 0.2 ± 0.1 from a hydride's metal and 0.1 ± 0.2 from an O beside a vacancy. Beside a charged defect that was alone, with no free carriers, the shifts would be roughly 0.2 eV higher for each positive charge and lower for each negative one, which can be 100% of them, and that isn't added. The few drawn atoms leave the zero of the shifts with a hole unsure by about 0.04 eV, or 8% of a shift of 0.5 eV. In five defects' cells, a cutoff of 600 eV or four k-points moved r²SCAN's shifts by at most 0.01 eV, or 2% of their mean size. Between gases, such shifts were within about 5% of those of PySCF with all electrons, though each metal had only two or three gases. No larger cell was tried, and no second code has repeated a film.", "lab_check": "Against hydroxyls' measured O 1s shifts in eight crystalline hydroxides and oxyhydroxides, r²SCAN's were 14% (0.16 eV) off on average, mostly too small, which passes our bar of 25%. LAK's and HSE06's were 12% off. In amorphous InGaZnO₄, ZnGa₂O₄ and ZnAl₂O₄, seven separations of O 1s from a metal's line, less the same in that metal's own oxide, were 92% (0.23 eV) off in r²SCAN, which misses that bar, though the sources themselves scatter by 0.1 to 0.3 eV. The shifts of metal–metal bonds in GaSe and InSe had the right sign and were 33% too small, but are too few for a test. No shift at a vacancy or a hydride was checked.", "series": "XPS shifts: single H atoms in oxygen vacancies in amorphous In–Zn oxide (In:Zn = 5:1)", "cell": {"name": "cell 5, site 156", "atoms_with_no_defect": "In60 Zn12 O102", "side_Å": 13.24, "film's_density_g/cm³": 6.63}, "charge": "−1", "hydrogen_is": "H on metal", "metals_about_the_vacant_site_in_the_perfect_film": "In3", "atoms_within_4_Å_of_the_defect_or_described_below,_by_their_numbers_in_this_cell,_xyz_in_Å": "the vacant site: -0.82 1.18 0.49; H 173: 0.00 0.00 0.00; In 25: -1.07 2.26 -0.79; In 0: -1.19 -1.05 0.89; In 55: -1.04 2.18 2.14; O 135: -0.67 0.04 2.68; O 94: -1.71 -1.60 -1.15; Zn 63: 1.21 0.08 2.42; O 166: 2.46 -1.00 1.30; O 124: -3.25 1.51 -1.18; O 139: 0.09 -2.75 1.22; O 116: 2.16 1.61 1.56; O 167: -1.00 1.28 -2.70; In 45: -0.12 -2.14 -2.34; O 77: 1.33 3.09 -0.95; O 136: -2.96 1.98 2.88; O 137: -3.42 -1.04 0.79; O 78: 0.00 4.28 1.78; O 126: 1.27 -0.83 -3.11; O 89: 1.76 -2.78 -1.26; In 36: -2.55 -0.15 -2.60; O 170: -1.04 4.21 -1.64; In 54: 3.68 0.64 0.29; O 104: 0.24 2.30 3.95; O 123: -3.15 4.20 0.82; In 17: 2.15 -3.05 0.87; In 33: 2.19 3.59 0.92; In 53: 3.04 -1.33 -2.07", "about_this_form": ["In r²SCAN this form's highest filled level lies over the conduction edge or within 0.3 eV of it, so in a larger cell the band may take its electrons.", "Its H is bonded as at charge +1, and metals nearby trap the two further electrons. Except in Ga-rich films with no In, such forms nearly always lie over their site's form at +1 in HSE06, even with the Fermi level at the conduction edge."], "atoms": [{"line": "O 1s of atom 78", "is": "the most changed O within 4 Å", "neighbours_(and_how_many_O_each_metal_has)": "In at 2.15 Å (5 O), In at 2.24 Å (6 O), In at 2.37 Å (4 O), In at 2.45 Å (6 O)", "from_the_defect_Å": 3.46, "in_the_perfect_film": "In at 2.18 Å (5 O), In at 2.23 Å (5 O), In at 2.34 Å (6 O), In at 2.45 Å (6 O)", "moved_from_there_Å": 0.24, "initial-state_shift_in_r²SCAN_eV": 0.05, "of_which_the_change_from_the_perfect_film_eV": -0.31, "shift_with_the_hole_eV": {"r²SCAN": -0.34, "LAK": -0.36, "HSE06": -0.38}}, {"line": "In 3d of atom 0", "is": "the nearest metal to an H on metal", "neighbours": "O at 2.15, 2.16, 2.18, 2.23 and 2.45 Å; H at 1.82 Å; nearest metal Zn at 3.06 Å", "from_the_defect_Å": 1.82, "in_the_perfect_film": "O at 2.13, 2.14, 2.17, 2.19, 2.20 and 2.41 Å; nearest metal Zn at 3.12 Å", "moved_from_there_Å": 0.25, "initial-state_shift_in_r²SCAN_eV": -0.14, "of_which_the_change_from_the_perfect_film_eV": -0.14, "shift_with_the_hole_eV": {"r²SCAN": -0.31, "LAK": -0.34, "HSE06": -0.36}}, {"line": "In 3d of atom 25", "is": "a metal with a share of the trapped electrons", "neighbours": "O at 2.13, 2.15, 2.34 and 2.54 Å; nearest metal In at 2.93 Å", "from_the_defect_Å": 1.7, "in_the_perfect_film": "O at 2.03, 2.05, 2.12, 2.31 and 2.39 Å; nearest metal In at 3.22 Å", "moved_from_there_Å": 0.44, "s_electrons_gained_in_r²SCAN": 0.12, "initial-state_shift_in_r²SCAN_eV": 0.2, "of_which_the_change_from_the_perfect_film_eV": 0.01, "shift_with_the_hole_eV": {"r²SCAN": -0.5, "LAK": -0.54, "HSE06": -0.56}}, {"line": "In 3d of atom 55", "is": "a metal with a share of the trapped electrons", "neighbours": "O at 2.06, 2.22, 2.23 and 2.37 Å; nearest metal In at 2.93 Å", "from_the_defect_Å": 1.95, "in_the_perfect_film": "O at 2.04, 2.11, 2.16, 2.23 and 2.23 Å; nearest metal Zn at 3.05 Å", "moved_from_there_Å": 0.24, "s_electrons_gained_in_r²SCAN": 0.11, "initial-state_shift_in_r²SCAN_eV": 0.2, "of_which_the_change_from_the_perfect_film_eV": 0.21, "shift_with_the_hole_eV": {"r²SCAN": -0.45, "LAK": -0.5, "HSE06": -0.5}}], "other_atoms_within_4_Å": {"columns": "the atom (and its neighbours), its distance from the defect in Å, its initial-state shift in r²SCAN, and the change in that from the perfect film, in eV", "rows": ["O 135 (In3Zn) 2.47 0.06 0.04", "O 94 (In4) 2.61 -0.10 -0.29", "Zn 63 (4 O) 2.70 0.12 0.02", "O 166 (In3Zn) 2.96 -0.08 -0.02", "O 124 (In4) 2.97 -0.04 -0.06", "O 139 (In3) 3.01 -0.47 -0.13", "O 116 (In3Zn) 3.11 -0.12 -0.01", "O 167 (In3, was In4) 3.15 -0.28 -0.27", "In 45 (5 O) 3.18 -0.29 0.04", "O 77 (In4) 3.22 -0.02 -0.18", "O 136 (In3) 3.30 -0.62 -0.09", "O 137 (In4) 3.43 -0.07 -0.10", "O 126 (In3) 3.46 -0.21 -0.03", "O 89 (In4) 3.52 0.05 0.03", "In 36 (6 O) 3.64 -0.25 -0.03", "O 170 (In3) 3.71 -0.14 -0.31", "In 54 (6 O) 3.75 0.25 0.00", "O 104 (In3) 3.79 -0.02 -0.19", "O 123 (In3) 3.83 -0.55 -0.04", "In 17 (6 O) 3.84 -0.29 -0.03", "In 33 (6 O) 3.89 -0.18 -0.07", "In 53 (5 O) 3.91 -0.06 0.04"]}, "initial-state_shifts_in_r²SCAN_of_the_cell's_101_O": {"mean_change_from_the_perfect_film_of_the_16_within_4_Å_eV": -0.12, "greatest_eV": {"here": 0.98, "at_the_same_sites_in_the_perfect_film": 0.92}, "number_over_+0.8_eV": {"here": 1, "at_the_same_sites_in_the_perfect_film": 1}}, "rough_addition_to_the_shifts_beside_the_defect_if_it_were_alone,_with_no_background_or_free_carriers,_as_a_point_charge_in_the_film's_calculated_static_permittivity_eV": -0.16, "mean_seconds_for_one_hole_on_16_vCPUs,_with_the_last_two_starting_from_r²SCAN's_orbitals": {"the start in PBEsol": 263, "r²SCAN": 376, "LAK": 513, "HSE06": 2684}, "run_times": ["r²SCAN ground state, with core levels and field gradients, in VASP, 2 runs (174 atoms): 409 to 475 s each on 16 vCPUs (AMD EPYC).", "single points with a core hole in r²SCAN, then LAK, then HSE06, in VASP, 4 runs (174 atoms): 3,182 to 4,453 s each on 16 vCPUs (AMD EPYC, Intel Xeon).", "LAK ground state, with core levels and field gradients, in VASP (174 atoms): 745 s on 16 vCPUs (AMD EPYC).", "HSE06 ground state, with core levels and field gradients, in VASP (174 atoms): 2,701 s on 16 vCPUs (AMD EPYC)."]}